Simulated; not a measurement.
{"formula": "Ni15ZnSn4", "space_group": "P4/mmm", "property": "plasma frequency and Fermi velocity", "method": {"name": "r²SCAN", "program": "The DFT code and BoltzTraP2 26.3.1", "known_error": "In our tests on 28 metals, its plasma frequencies missed the measured ones by 13% in the median and were mostly too high, most of all in the magnets Fe and FeSn, at 1.7 and 2.6 times the measured."}, "notes": ["BoltzTraP2 interpolated the bands from 1368 irreducible k-points. The sums over the Fermi surface are at 300 K, without spin–orbit coupling. The plasma frequency is Drude's, unscreened. All electrons are taken to have one mean free path λ, which isn't calculated. Correlations that make electrons heavier are left out.", "These are the figures of the magnetic order that is given, and can change much with that order.", "The remaining notes are on the crystal's structure and ground state.", "r²SCAN can give a metal moments that are too large, or that the real one lacks, and can choose the wrong order."], "caution": "The crystal's structure or ground state is in some doubt; see the notes after the results.", "structure": {"cell": {"a": 3.674, "c": 18.152}, "sites": [["Ni", "1a", 0, 0, 0], ["Ni", "2e", 0, 0.5, 0.5], ["Ni", "2g", 0, 0, 0.1953], ["Ni", "2g", 0, 0, 0.3982], ["Ni", "4i", 0, 0.5, 0.0914], ["Ni", "4i", 0, 0.5, 0.2958], ["Zn", "1c", 0.5, 0.5, 0], ["Sn", "2h", 0.5, 0.5, 0.1928], ["Sn", "2h", 0.5, 0.5, 0.3978]], "relaxed_in": "r²SCAN", "starting_structure": "a calculated one from the Alexandria database"}, "values": {"plasma_frequency_eV": 2.41, "rms_fermi_velocity_1e5_m_per_s": 2.06, "resistivity_times_mean_free_path_1e-16_ohm_m2": 21.7, "lowest_plasma_frequency_eV": 1.91, "highest_plasma_frequency_eV": 2.62, "resistivity_times_mean_free_path_along_best_axis_1e-16_ohm_m2": 18.1, "resistivity_times_mean_free_path_along_worst_axis_1e-16_ohm_m2": 36.4, "spin_polarisation_of_current_percent": 22}, "ground_state": {"method": "r²SCAN", "program": "dft", "energy_above_hull_meV_per_atom": 14, "magnetic_order": "ferromagnetic", "kind_of_order_is_decided_in_this_method": false}, "notes_on_the_results": {"notes": ["The plasma frequency is 2.62 eV in the ab plane and 1.91 along c, with a root mean square of 2.41.", "The resistivity times λ is 18.1 × 10⁻¹⁶ Ω m² in the ab plane and 36.4 along c, with a harmonic mean of 21.7.", "The mean plasma frequency is 1.88 eV for the majority spin and 1.50 eV for the minority spin, which add in squares. In these sums the two spins have 0.11 and 0.53 states per eV and atom, with root-mean-square velocities of 3.85 and 1.42 × 10⁵ m/s. With one relaxation time, the current's spin polarisation is 22%, in favour of the majority spin.", "The remaining notes are on the crystal's structure and ground state.", "The magnetic order is undecided, since the lowest states are too close to rank with confidence."]}, "run_times": {"this_property": ["r²SCAN single point with band energies, 20 runs (20 atoms, 900 k-points, spin-polarised): from 54 s to 5.2 min (both of those: bands at 160 k-points) on 16 vCPUs, summing to 41 min.", "BoltzTraP2, band interpolation and Boltzmann transport, 5 runs (20 atoms, 38 bands): from 6 s (45 irreducible k-points) to 23 s (1,368 irreducible k-points) on 4 vCPUs (AMD EPYC), summing to 56 s.", "Together these used 11 vCPU-hours."]}}